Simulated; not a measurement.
{"title": "The residual resistivity of AuAl (space group P2_1/m) with vacancies on sites of Au, 6.0 for each 100 of all its sites, which is 12% of its Au sites", "composition, at.%": {"Al": 53.2, "Au": 46.8}, "the perfect crystal": "AuAl (space group P2_1/m), P2_1/m (11)", "series": ["The residual resistivity of AuAl (space group P2_1/m) with vacancies on sites of Au", "The residual resistivity of AuAl (space group P2_1/m) with defects, about 6 for each 100 of all the crystal's sites", "The residual resistivity of aluminides with vacancies on sites of the other element, about 6 for each 100 of all the crystal's sites"], "method": "The Kubo–Greenwood formula, summed by our own script on the levels and velocities of plane-wave PAW DFT in VASP 6.6.1, in r²SCAN, PBEsol and LDA, all on structures that PBEsol relaxed at 400 eV on 2×2×2 k-points. Each method has one self-consistent run on each cell, on 8 other inequivalent k-points, at 400 eV, with a Gaussian smearing of 0.1 eV and the PBE PAW datasets Al and Au. The runs have no spin, and no moments were tried. A periodic cell conducts perfectly by itself, so each one's conductivity, as a mean over directions, was summed with an added scattering rate η of 0.1 to 0.5 eV (a Lorentzian's half width), and fitted to 1/(ρ + aη) + cη. The result is the cells' mean ρ, and the extrapolation is our own. The atoms are at rest, so it leaves out phonons, as well as grain boundaries, surfaces, spin–orbit coupling and localisation beyond the cell.", "structures found by": "Three supercells of different shapes each had 100 Al and 100 Au sites. In each, 12 random Au atoms were taken out. Each cell was shaken and relaxed on the learned potential PET-MAD, and PBEsol then relaxed its atoms and its cell. The disorder is frozen in, and wasn't annealed. We didn't calculate whether the crystal would hold so much, or would hold it in this form, so a real film may instead have other defects, clusters or a second phase.", "our tests": "We compared about 680 of our results with about 3 defects for each 100 sites, in PBEsol, with the dilute limit by another method and program, which they needn't match exactly. In hosts with ample carriers, about 530 defects with no spin gave a median of 0.99 times that limit, with four fifths between 0.78 and 1.22 times, and all between 0.3 and 2.5. Another 70 weak scatterers, whose limit is under 5 µΩ·cm, gave 0.8 to 2.3 times, and 34 that were run with spin 0.2 to 1.9. In semimetals and other hosts with few carriers, 46 gave 0.1 to 3.3 times. That leaves out the cases that we call unresolved and ten whose guests lay in another place, and no larger amount was compared. The functionals share these errors, so their spread is no bound on them.", "lab check": "This method narrowly passed its lab check on crystals. r²SCAN (or PBEsol, for three with moments) was off by a factor of 1.32 on average, where our limit for passing is 1.35, against the measured residual resistivities of 21 crystals with 2 to 26% of vacancies or solutes. It gave 0.6 to 1.3 times the measured value, but 3.5 times for one nitride whose perfect crystal is unstable. It put in the right order all ten pairs that differ only in amount, and whose measured values differ by over 20%. None had interstitials or exchanged atoms, and none was of NiAl, TiN, Ru, Mo, Rh or Ir.", "doubts": ["Some of these results are doubtful; see the notes after them."], "results": {"r²SCAN": {"the residual resistivity, in µΩ·cm": 40.2, "the same from each cell alone, µΩ·cm": [34.2, 45.3, 41.2], "the same from η of 0.2 to 0.6 eV, µΩ·cm": 44.6, "the same for the perfect crystal, which should give zero, µΩ·cm": 0.6, "states at the Fermi level, per eV and atom": 0.23, "the perfect crystal's states there": 0.23}, "PBEsol": {"the residual resistivity, in µΩ·cm": 37.0, "the same from each cell alone, µΩ·cm": [30.8, 42.1, 38.0], "the same from η of 0.2 to 0.6 eV, µΩ·cm": 41.2, "the same for the perfect crystal, which should give zero, µΩ·cm": 0.7, "states at the Fermi level, per eV and atom": 0.25, "the perfect crystal's states there": 0.24}, "LDA": {"the residual resistivity, in µΩ·cm": 37.4, "the same from each cell alone, µΩ·cm": [30.9, 42.4, 38.9], "the same from η of 0.2 to 0.6 eV, µΩ·cm": 41.6, "the same for the perfect crystal, which should give zero, µΩ·cm": 0.7, "states at the Fermi level, per eV and atom": 0.25, "the perfect crystal's states there": 0.24}}, "the methods' range, as % of their mean": 8, "the resistivity over the number of defects for each 100 of all the sites, µΩ·cm": {"r²SCAN": 6.7, "PBEsol": 6.2, "LDA": 6.2}, "each element's rough share of the states at the Fermi level within the atoms' spheres, in r²SCAN, %": {"Al": 28, "Au": 72}, "the relaxed cells, in PBEsol": {"density, g/cm³": 10.2, "the perfect crystal's density, g/cm³": 11.0, "swelling over the perfect crystal with as many sites, % by volume (unsure by 0.5 points or more)": -3.6, "rms move of the atoms from their sites, Å": 0.21, "shortest and typical distance from an atom of the first element to the nearest of the second, Å": {"Au–Au": [2.78, 2.89], "Au–Al": [2.48, 2.56], "Al–Al": [2.69, 2.9]}}, "the first cell": {"vectors, Å": [[-6.649, -3.374, 12.397], [-6.236, 13.451, -0.051], [-12.285, -6.729, -6.299]], "atoms, Å": [["Al", -6.4, -0.78, -1.21], ["Al", -11.78, -2.86, -5.28], ["Al", -15.66, -4.25, 8.1], ["Al", -9.88, -2.31, -2.18], ["Al", -6.77, 2.47, -1.22], ["Al", -18.38, -2.6, 7.29], ["Al", -15.49, -0.87, 8.26], ["Al", -9.96, 0.56, -2.17], ["Al", -13.14, 2.48, 5.09], ["Al", -18.31, 0.95, 1.04], ["Al", -15.35, 2.52, 1.86], ["Al", -16.04, 0.82, 4.15], ["Al", -6.87, 6.21, -1.22], ["Al", -18.52, 0.91, 7.3], ["Al", -15.36, 2.73, 8.11], ["Al", -9.82, 4.51, -2.19], ["Al", -13.04, 5.99, 4.94], ["Al", -18.3, 4.12, 1.02], ["Al", -15.25, 5.88, 1.94], ["Al", -16.16, 4.27, 4.16], ["Al", -13.74, 5.59, 11.12], ["Al", -18.51, 4.18, 7.28], ["Al", -15.33, 5.71, 8.3], ["Al", -9.55, 7.4, -2.07], ["Al", -13.15, 9.23, 5.07], ["Al", -12.05, -5.77, 1.01], ["Al", -9.2, -4.19, 1.84], ["Al", -16.07, 7.56, 4.14], ["Al", -12.95, 9.32, 11.21], ["Al", -12.29, -5.83, 7.39], ["Al", -9.42, -4.29, 8.22], ["Al", -16.53, 7.83, 10.34], ["Al", -6.87, -0.95, 5.0], ["Al", -12.19, -2.7, 1.12], ["Al", -9.0, -0.86, 1.93], ["Al", -9.83, -2.53, 4.2], ["Al", -7.07, -1.22, 11.32], ["Al", -12.23, -2.57, 7.3], ["Al", -9.28, -0.88, 8.23], ["Al", -10.03, -2.75, 10.46], ["Al", -6.88, 2.55, 5.1], ["Al", -12.01, 0.9, 1.01], ["Al", -9.09, 2.52, 1.81], ["Al", -9.96, 0.81, 4.11], ["Al", -19.49, -4.24, 5.1], ["Al", -12.22, 0.87, 7.36], ["Al", -9.27, 2.48, 8.17], ["Al", -10.16, 0.8, 10.43], ["Al", -6.79, 5.91, 5.0], ["Al", -12.08, 4.16, 0.98], ["Al", -8.9, 5.95, 1.85], ["Al", -9.79, 4.25, 4.14], ["Al", -19.27, -0.88, 4.96], ["Al", -12.29, 4.24, 7.36], ["Al", -9.33, 5.96, 8.26], ["Al", -10.04, 4.25, 10.44], ["Al", -19.22, 2.54, -1.28], ["Al", -11.95, 7.74, 1.07], ["Al", -8.93, 9.44, 1.81], ["Al", -9.83, 7.58, 4.11], ["Al", -19.49, 2.65, 5.08], ["Al", -12.23, 7.59, 7.4], ["Al", -21.67, 2.53, 1.9], ["Al", -22.71, 1.18, 4.16], ["Al", -19.17, 5.9, -1.46], ["Al", -5.7, -2.63, 1.01], ["Al", -1.9, -0.68, 2.05], ["Al", -9.52, 11.15, 3.97], ["Al", -19.36, 5.88, 4.96], ["Al", -5.97, -2.56, 7.35], ["Al", -15.36, -7.58, 1.91], ["Al", -22.66, 3.94, 4.16], ["Al", -12.98, -4.25, -1.31], ["Al", -5.93, 0.85, 1.12], ["Al", -2.65, 2.05, 1.84], ["Al", -3.44, 0.68, 4.04], ["Al", -13.27, -4.26, 5.03], ["Al", -6.03, 0.83, 7.35], ["Al", -15.31, -4.06, 1.94], ["Al", -16.12, -6.06, 4.22], ["Al", -12.87, -0.93, -1.37], ["Al", -5.8, 4.14, 0.98], ["Al", -15.02, -0.93, -4.41], ["Al", -15.92, -2.51, -2.15], ["Al", -13.11, -0.91, 4.94], ["Al", -18.25, -2.63, 1.04], ["Al", -15.11, -1.11, 2.06], ["Al", -16.14, -2.55, 4.17], ["Al", -13.02, 2.5, -1.25], ["Al", -5.92, 7.68, 0.97], ["Al", -15.13, 2.59, -4.29], ["Al", -15.86, 0.72, -2.09], ["Al", -12.77, 5.93, -1.28], ["Al", -5.92, 10.84, 1.23], ["Al", -15.27, 5.85, -4.59], ["Al", -16.1, 4.41, -2.22], ["Al", -12.92, 9.18, -1.3], ["Al", -11.0, -5.7, -5.55], ["Al", -8.83, -4.18, -4.14], ["Al", -15.94, 7.42, -2.12], ["Au", -10.62, -0.95, -0.11], ["Au", -14.69, -6.04, 6.34], ["Au", -7.25, -2.37, -3.03], ["Au", -10.52, 2.54, -0.34], ["Au", -14.64, -2.5, 6.23], ["Au", -11.25, 2.6, -3.18], ["Au", -13.94, -2.7, 9.22], ["Au", -16.99, 2.53, 6.09], ["Au", -14.41, 0.74, 0.06], ["Au", -17.68, 2.49, 3.13], ["Au", -13.72, 0.8, 3.01], ["Au", -10.51, 5.97, -0.16], ["Au", -14.61, 0.77, 6.32], ["Au", -13.95, 0.92, 9.32], ["Au", -17.0, 5.92, 6.12], ["Au", -14.45, 4.29, -0.08], ["Au", -17.67, 5.94, 2.91], ["Au", -13.77, 4.15, 3.09], ["Au", -10.36, 9.18, -0.35], ["Au", -14.58, 4.32, 6.23], ["Au", -17.83, 5.85, 9.19], ["Au", -10.79, -4.25, 6.07], ["Au", -14.4, 7.53, 0.03], ["Au", -11.5, -4.15, 3.15], ["Au", -13.71, 7.68, 2.99], ["Au", -4.15, -0.72, 0.12], ["Au", -14.62, 7.5, 6.33], ["Au", -13.93, 7.61, 9.39], ["Au", -10.76, -0.82, 6.06], ["Au", -8.12, -2.47, -0.07], ["Au", -11.46, -0.97, 2.91], ["Au", -7.53, -2.64, 2.99], ["Au", -4.3, 2.36, -0.16], ["Au", -8.41, -2.52, 6.37], ["Au", -11.63, -1.0, 9.29], ["Au", -7.69, -2.7, 9.31], ["Au", -10.73, 2.55, 6.02], ["Au", -8.24, 0.72, -0.09], ["Au", -11.43, 2.58, 3.03], ["Au", -7.57, 0.9, 3.14], ["Au", -4.32, 5.92, -0.13], ["Au", -8.38, 0.78, 6.23], ["Au", -11.68, 2.64, 9.33], ["Au", -7.74, 0.79, 9.41], ["Au", -10.73, 5.89, 6.06], ["Au", -8.19, 4.3, -0.08], ["Au", -11.37, 5.87, 2.9], ["Au", -7.45, 4.14, 3.03], ["Au", -11.02, 6.02, 12.23], ["Au", -8.36, 4.28, 6.33], ["Au", -11.7, 5.88, 9.35], ["Au", -20.0, -2.53, 3.0], ["Au", -10.75, 9.23, 6.07], ["Au", -11.29, 9.42, 3.14], ["Au", -7.51, 7.7, 2.97], ["Au", -8.37, 7.53, 6.29], ["Au", -20.07, 0.9], ["Au", -4.51, -0.83, 6.05], ["Au", -8.1, 11.06, -0.04], ["Au", -5.23, -0.89, 2.98], ["Au", -20.65, 4.23, -0.08], ["Au", -17.69, -7.66, 3.02], ["Au", -20.03, 4.2, 2.98], ["Au", -16.75, -4.28, -0.28], ["Au", -5.11, 2.44, 3.07], ["Au", -17.06, -4.39, 6.03], ["Au", -14.41, -5.93, -0.05], ["Au", -17.71, -4.29, 3.12], ["Au", -13.81, -5.81, 2.97], ["Au", -16.78, -0.83, -0.06], ["Au", -1.93, 3.92, 0.08], ["Au", -5.17, 5.91, 2.92], ["Au", -13.54, -2.68, -3.29], ["Au", -16.97, -0.8, 6.07], ["Au", -14.45, -2.51, 0.01], ["Au", -17.65, -0.8, 2.92], ["Au", -16.75, 2.53, -0.31], ["Au", -20.87, -2.42, 6.28], ["Au", -17.47, 2.49, -3.18], ["Au", -13.48, 0.76, -3.22], ["Au", -16.84, 5.87, -0.17], ["Au", -20.91, 0.78, 6.1], ["Au", -17.75, 6.13, -3.61], ["Au", -13.6, 4.37, -3.19], ["Au", -10.53, -4.15, -0.35], ["Au", -21.16, 4.37, 6.2], ["Au", -11.22, -4.28, -3.24], ["Au", -13.55, 7.39, -3.24]]}, "notes_on_the_results": {"doubts": ["Even with no defects, the shaken crystal's atoms ended 0.04 Å (rms) from the sites that another functional gave, so the host is unstable, or its structure depends on the functional. Its own distortion is in these values and in the perfect crystal's.", "A cell changed its shape by 3%, which a film's surroundings might not allow."]}, "run_times": ["relaxations with the learned potential PET-MAD, and not DFT, 4 runs (188 to 200 atoms): 59 to 75 s each on 4 vCPUs (AMD EPYC, Intel Xeon).", "PBEsol relaxation, in VASP, 6 runs (188 to 200 atoms): 2,422 to 6,271 s each on 32 vCPUs (AMD EPYC, Intel Xeon).", "r²SCAN single point with optical matrix elements, in VASP, 6 runs (188 to 200 atoms): 1,342 to 2,604 s each on 32 vCPUs (AMD EPYC, Intel Xeon).", "PBEsol single point with optical matrix elements, in VASP, 6 runs (188 to 200 atoms): 1,072 to 1,933 s each on 32 vCPUs (AMD EPYC, Intel Xeon).", "LDA single point with optical matrix elements, in VASP, 6 runs (188 to 200 atoms): 920 to 1,805 s each on 32 vCPUs (AMD EPYC, Intel Xeon)."]}